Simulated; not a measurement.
{"formula": "Li2Mg2NiRhIn2", "space_group": "P-4m2", "property": "relaxed structure and formation energy", "method": {"name": "r²SCAN", "program": "dft", "known_error": "On alloys and other crystals with few anions or none in our tests, it missed measured formation enthalpies by 0.05 eV per atom and volumes by 1.5% on average. Its competing phases and elements may have used any of our builds. Put on one zero, their energies agreed within 0.13 meV per atom in nine of ten, but about one magnetic run in fifty ended in another state."}, "notes": ["A learned potential took the relaxation's first steps, and DFT finished it. No distortion of lower symmetry was looked for, except any that an order of spins or orbitals brings, so the crystal may be unstable against one.", "The hull is built from a list of measured and predicted phases of these elements, in the same method. Most of those were relaxed by a learned potential and then loosely by DFT, which in a few left the potential's cell as it was.", "In our tests the cohesive energies of 22 transition metals missed by 0.4 eV per atom on average, and a compound carries its elements' errors in proportion.", "The states at the Fermi level are averaged over about 0.1 eV.", "A label such as Li1 counts that element's sites, in the structure's order.", "Our list of phases has no other structure of this formula, so none was compared."], "structure": {"cell": {"a": 4.48, "c": 6.355}, "sites": [["Li", "1a", 0, 0, 0], ["Li", "1c", 0.5, 0.5, 0.5], ["Mg", "2g", 0, 0.5, 0.2499], ["Ni", "1b", 0.5, 0.5, 0], ["Rh", "1d", 0, 0, 0.5], ["In", "2g", 0, 0.5, 0.7564]], "relaxed_in": "r²SCAN", "before_relaxation": {"source": "a calculated one from the Open Quantum Materials Database", "space_group": "P-4m2", "cell": {"a": 4.504, "c": 6.375}, "sites": [["Li", "1a", 0, 0, 0], ["Li", "1c", 0.5, 0.5, 0.5], ["Mg", "2g", 0, 0.5, 0.2492], ["Ni", "1b", 0.5, 0.5, 0], ["Rh", "1d", 0, 0, 0.5], ["In", "2g", 0, 0.5, 0.7567]]}}, "values": {"formation_energy_eV_per_atom": -0.377, "energy_above_hull_meV_per_atom": 5, "cohesive_energy_eV_per_atom": 3.06, "band_gap_eV": 0.0, "states_at_fermi_level_per_eV_per_atom": 0.4, "unenhanced_sommerfeld_coefficient_mJ_per_K2_per_mol_of_atoms": 0.94, "density_g_per_cm3": 5.91, "volume_Å3_per_atom": 15.94, "magnetic_order": "none", "dimensions_of_bonding": 3, "is_polar": false, "nearest_neighbours_Å": {"Li–In": 2.72, "Ni–In": 2.72, "Li–Mg": 2.75, "Mg–Rh": 2.75}, "neighbours": {"Li1": "4 In at 2.72 Å, 4 Mg at 2.75 Å, 4 Ni at 3.17 Å and 2 Rh at 3.18 Å", "Li2": "4 Mg at 2.75 Å, 4 In at 2.77 Å, 4 Rh at 3.17 Å and 2 Ni at 3.18 Å", "Mg": "4 Li at 2.75 Å, 2 Ni at 2.75 Å, 2 Rh at 2.75 Å and 6 In (1 at 3.14, 4 at 3.17 and 1 at 3.22 Å)", "Ni": "4 In at 2.72 Å, 4 Mg at 2.75 Å and 6 Li (4 at 3.17 and 2 at 3.18 Å)", "Rh": "4 Mg at 2.75 Å, 4 In at 2.77 Å and 6 Li (4 at 3.17 and 2 at 3.18 Å)", "In": "4 Li (2 at 2.72 and 2 at 2.77 Å), 2 Ni at 2.72 Å, 2 Rh at 2.77 Å and 6 Mg (1 at 3.14, 4 at 3.17 and 1 at 3.22 Å)"}, "lowest_mixture_of_other_formulas": [{"formula": "LiMgRhIn", "space_group": "F-43m", "share_of_atoms": 0.375, "formation_energy_eV_per_atom": -0.496, "structure_is_from": "OQMD"}, {"formula": "Li5In4", "space_group": "P-3m1", "share_of_atoms": 0.281, "formation_energy_eV_per_atom": -0.375, "structure_is_from": "the Materials Project"}, {"formula": "MgNi2", "space_group": "P6_3/mmc", "share_of_atoms": 0.188, "formation_energy_eV_per_atom": -0.167, "structure_is_from": "the Materials Project"}, {"formula": "Mg3RhIn", "space_group": "Cmcm", "share_of_atoms": 0.156, "formation_energy_eV_per_atom": -0.377, "structure_is_by_analogy": true}], "energy_above_that_mixture_meV_per_atom": 5}, "notes_on_the_results": {"notes": ["The formation energy is relative to bcc Li, hcp Mg, ferromagnetic fcc Ni, fcc Rh and tetragonal In.", "No lower state came from starting with parallel or opposed spins."]}, "run_times": {"relaxation_and_ground_state": ["The learned potential PET-OMat, first guess at the structure, which DFT may not use (8 atoms): 9 s on 4 vCPUs (AMD EPYC).", "r²SCAN single point, 8 runs: from 9 s (8 atoms, 64 k-points, spin-polarised) to 45 s (16 atoms, 128 k-points, spin-polarised, light settings) on 4 vCPUs (Intel Xeon), summing to 3.6 min.", "r²SCAN single point (16 atoms, 128 k-points, spin-polarised, light settings): 21 s on 16 vCPUs (Intel Xeon).", "r²SCAN relaxation (8 atoms, 294 k-points, 4 steps): 13 s on 4 vCPUs (Intel Xeon).", "r²SCAN single point with band energies (8 atoms, 360 k-points, bands at 186 k-points): 27 s on 4 vCPUs (Intel Xeon).", "Together these used 23 vCPU-minutes."]}}